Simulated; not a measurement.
{"material": "amorphous SiO₂/largely crystalline HfO₂ with an oxide layer of 50% P and 50% Yb, at 3.6×10¹⁴ cations/cm²", "family": "thinner and thicker dipole layers between amorphous silica and largely crystalline hafnia", "design": {"dopant": "P", "codopant": "Yb", "share": 50, "cations": 4}, "added_cations_1e14_per_cm2": {"P": 1.81, "Yb": 1.81}, "method": "Learned potentials made this structure. NEP89 quenched the two films, and PET-MAD relaxed them, and then, with every mass set to 25 u, melted the middle of the stack at 5000 K, held it at 3200 K for 4.5 ps, cooled it to 1400 K in 9 ps and then to 100 K, and relaxed it. r²SCAN in VASP at 420 eV (PAW, Γ point, dipole correction) then relaxed it for up to 12 steps, towards 0.12 eV/Å. Atoms tagged 0 stayed where the potentials put them, and those tagged 2 moved as one body. A threshold shift is the vacuum step of a blank, which is the same stack with a layer of HfO₂, less this stack's. The learned potential is poor for open 4f shells, so it melted Lu in place of Yb, and only the DFT relaxation tells the two apart. There Yb is trivalent, with its 4f electrons held in the core, so their levels are left out of the gap. In trials with P alone, at eight cations a cell, no chain of bonds joined the silica to the hafnia in 3 of 16 cells. The shift of such a cell is that of two separate faces with the oxide between them, and not of a bonded gate stack. Our DFT code has no PAW file of Eu, Gd or Yb with 4f in the core, so VASP calculated these cells. The undoped ones are our DFT code's. The blank's layer has as many cations as this one. What HSE06 adds to the blank is taken from a blank with eight. No cell was tested for whether bonds still join the silica to the hafnia.", "check_against_measurements": "At this dose the method failed its check. With La, Al and Y, mean shifts from the blank were 0.165 V off, where predicting no shift gives 0.166, though the three came out in the measured order. From the stack with no layer, which wasn't the check's zero, they were 0.05 V off. The measured values were interpolated or scaled from other doses, and the other elements and quantities are unchecked at this one. No measured shift was compared for P. No measured shift was compared for Yb.", "limits": "There is no silicon channel, gate metal or fixed charge, and the layer was put at the interface by hand. The potentials have no explicit long-range electrostatics. PET-MAD's energies favour large dipoles more than r²SCAN's do, so it probably exaggerates differences between layers. The slab's free faces can set its gap. The melt's height is fixed by an assumed volume for each oxide, which the added thickness mostly repeats.", "note": "This is one small glass. Its step scatters from glass to glass by 0.6 to 1.2 V, depending on the layer, so only the mean of many is a prediction. A state's shares are of its weight inside VASP's PAW spheres, and another division would give other shares.", "zero_of_the_shifts": "The blank only adds HfO₂ to HfO₂, which should shift nothing, yet its vacuum step lies 0.21 ± 0.05 V from that of the stack with no layer, for an unknown cause. So the zero of these shifts is unsure by about that much, and those from the blank were mostly more negative than the measured ones. This layer's mean shift is negative from the blank and positive from the stack with no layer, so the calculation doesn't show which way it moves a threshold.", "threshold_shift_of_all_cells_V": {"mean": -0.205, "standard_error": 0.078, "cells": 126, "mean_from_the_stack_with_no_layer": 0.014}, "r2SCAN": {"vacuum_step_hafnia_less_silica_eV": 0.562, "slab_gap_eV": 3.656, "highest_filled_state_shares": {"Si": 0.0, "O": 0.95, "Hf": 0.05, "P": 0.0, "Yb": 0.0}, "lowest_empty_state_shares": {"Si": 0.47, "O": 0.52, "Hf": 0.0, "P": 0.01, "Yb": 0.0}, "threshold_shift_V": -2.006, "largest_force_left_eV_per_angstrom": 0.186, "dopants": {"P": {"effective_coordination_number": 3.89, "oxygen_bond_angstrom": 1.529, "share_of_its_oxygens_on_Si": 0.5, "share_of_its_oxygens_on_Hf": 0.38}, "Yb": {"effective_coordination_number": 4.96, "oxygen_bond_angstrom": 2.182, "share_of_its_oxygens_on_Si": 0.11, "share_of_its_oxygens_on_Hf": 0.78}}, "Si_O_Si_bridges": 45, "oxygens_on_one_Si": 6, "O_O_bonds": 0}, "structure_from_the_learned_potentials": {"cell_angstrom": [10.5, 10.5, 28.0], "elements": "Si O O O O O O Si O Si O O Si O Si Si O O O O O O O Si O Si Si Si O Si O O Si O Si O O O Si Si O O O O O O Si Si O O O O O O Si Si O O O O O Si Si O O O O Si O Si O Si Hf O O Hf O O Hf Hf Hf O O Hf O O Hf O O O O O O Hf Hf O O Hf O O O O O O O O Hf O O Hf O O Hf Hf O O Hf O O O O O O Hf O Hf O O O Hf O O O Hf Hf Hf Hf O O O O O Hf Hf O P Yb O O O O O P O O Yb", "tags": "111010101010111010011001010101100011111010010110000111001101001101000001211112221112221121212212111211121112221221221211222121111212212121212222111111111111", "positions_angstrom": [[6.595, 3.699, 11.527], [0.834, 0.927, 14.326], [3.715, 5.73, 12.702], [4.388, 4.452, 6.059], [1.876, 10.225, 12.305], [7.135, 4.186, 5.992], [2.523, 2.389, 11.75], [8.097, 5.47, 6.368], [5.186, 2.92, 11.399], [2.338, 1.19, 5.804], [6.438, 1.053, 9.822], [5.652, 2.505, 7.437], [5.777, 7.491, 9.576], [7.188, 6.665, 9.727], [0.217, 5.529, 12.045], [0.326, 8.301, 8.429], [8.041, 8.012, 11.934], [5.387, 7.601, 8.037], [7.51, 8.94, 6.97], [6.638, 10.145, 12.234], [5.607, 7.579, 12.809], [2.685, 3.723, 7.772], [7.8, 0.941, 7.561], [1.122, 2.903, 11.1], [9.202, 10.196, 5.415], [5.84, 10.416, 10.855], [0.176, 9.542, 5.746], [2.542, 6.741, 13.225], [9.549, 5.746, 5.667], [3.915, 1.966, 11.006], [10.151, 6.635, 11.067], [5.148, 8.707, 5.775], [6.307, 1.23, 8.208], [0.181, 9.492, 7.36], [1.402, 8.96, 11.316], [6.226, 5.104, 12.226], [9.409, 8.269, 9.317], [4.762, 6.62, 10.49], [7.338, 5.191, 9.063], [5.132, 10.328, 6.031], [1.069, 5.992, 13.345], [1.743, 5.409, 5.831], [5.978, 4.854, 8.273], [1.136, 4.508, 11.206], [0.517, 6.892, 7.638], [3.585, 2.03, 9.424], [5.087, 6.242, 12.034], [0.481, 6.482, 6.064], [0.49, 7.967, 5.279], [2.345, 2.781, 5.346], [3.814, 0.568, 5.486], [5.856, 8.989, 10.126], [1.452, 8.733, 9.648], [10.177, 2.435, 11.789], [2.765, 4.144, 6.201], [6.256, 7.944, 6.706], [7.455, 4.016, 10.18], [2.983, 10.256, 14.6], [8.501, 5.274, 7.943], [4.373, 0.444, 11.293], [6.557, 0.323, 5.368], [7.849, 10.387, 6.299], [6.872, 8.656, 12.889], [10.313, 9.113, 11.601], [1.267, 0.123, 5.174], [1.028, 2.443, 9.555], [5.297, 0.058, 7.657], [2.272, 2.344, 8.517], [1.971, 1.234, 7.387], [5.749, 4.013, 6.883], [7.004, 6.656, 6.088], [9.327, 8.026, 10.937], [9.994, 2.207, 22.391], [1.527, 5.762, 17.155], [3.322, 2.01, 17.547], [6.355, 5.624, 18.442], [7.514, 0.462, 19.265], [3.596, 3.956, 22.817], [2.153, 7.454, 21.296], [4.744, 5.704, 22.384], [1.256, 2.312, 18.472], [10.072, 1.089, 17.68], [8.442, 0.831, 15.069], [9.992, 5.706, 22.399], [5.994, 5.705, 20.799], [6.036, 0.454, 22.765], [8.41, 2.241, 18.4], [2.184, 3.941, 19.222], [8.844, 7.457, 22.826], [0.858, 8.917, 14.236], [8.847, 0.463, 22.826], [6.587, 1.792, 17.366], [8.845, 3.955, 22.821], [4.742, 9.202, 22.389], [1.185, 9.14, 18.662], [0.743, 9.2, 20.814], [5.1, 0.959, 15.356], [10.096, 4.701, 17.171], [9.322, 4.735, 12.394], [0.787, 3.958, 22.764], [2.185, 7.488, 19.216], [4.505, 6.692, 17.729], [7.125, 3.748, 19.129], [3.271, 9.203, 21.002], [10.259, 8.342, 17.576], [2.267, 9.237, 16.987], [2.95, 5.688, 18.527], [8.523, 2.207, 21.002], [0.787, 0.456, 22.764], [7.409, 7.456, 21.292], [7.727, 2.862, 12.438], [3.595, 7.454, 22.816], [9.994, 9.206, 22.401], [5.152, 2.311, 18.641], [8.522, 9.208, 21.015], [3.268, 5.705, 21.0], [6.802, 0.079, 15.707], [0.75, 2.205, 20.808], [4.712, 0.286, 18.708], [1.826, 0.47, 19.192], [0.742, 5.709, 20.812], [3.274, 2.203, 21.007], [6.036, 3.961, 22.764], [3.713, 0.256, 16.574], [3.596, 0.452, 22.82], [6.25, 9.488, 18.668], [0.895, 3.114, 16.604], [8.778, 3.228, 16.612], [10.024, 3.495, 18.838], [7.41, 0.457, 21.298], [5.182, 9.267, 16.759], [8.521, 5.708, 21.011], [6.035, 7.451, 22.76], [8.464, 7.416, 17.088], [7.407, 3.958, 21.292], [10.038, 1.77, 15.702], [4.742, 2.204, 22.396], [6.714, 6.41, 16.508], [5.996, 2.211, 20.814], [4.698, 4.334, 18.496], [0.786, 7.457, 22.774], [5.996, 9.2, 20.807], [2.158, 3.954, 21.291], [2.159, 0.453, 21.293], [2.29, 7.758, 11.967], [9.209, 3.228, 12.744], [5.002, 7.434, 15.8], [3.02, 7.172, 14.704], [7.646, 9.338, 17.147], [8.59, 5.748, 18.16], [9.648, 3.108, 14.139], [6.921, 8.849, 14.484], [1.635, 10.192, 13.908], [9.714, 6.397, 15.871], [6.989, 7.544, 19.064], [1.08, 7.547, 15.902]]}, "structure_after_r2SCAN": {"cell_angstrom": [10.5, 10.5, 28.0], "elements": "Si O O O O O O Si O Si O O Si O Si Si O O O O O O O Si O Si Si Si O Si O O Si O Si O O O Si Si O O O O O O Si Si O O O O O O Si Si O O O O O Si Si O O O O Si O Si O Si Hf O O Hf O O Hf Hf Hf O O Hf O O Hf O O O O O O Hf Hf O O Hf O O O O O O O O Hf O O Hf O O Hf Hf O O Hf O O O O O O Hf O Hf O O O Hf O O O Hf Hf Hf Hf O O O O O Hf Hf O P Yb O O O O O P O O Yb", "tags": "111010101010111010011001010101100011111010010110000111001101001101000001211112221112221121212212111211121112221221221211222121111212212121212222111111111111", "positions_angstrom": [[6.594, 3.671, 11.519], [0.771, 0.858, 14.121], [3.703, 5.65, 12.607], [4.388, 4.452, 6.059], [1.924, 10.176, 12.205], [7.135, 4.186, 5.992], [2.498, 2.362, 11.733], [8.097, 5.47, 6.368], [5.182, 2.909, 11.369], [2.338, 1.19, 5.804], [6.444, 1.038, 9.814], [5.652, 2.505, 7.437], [5.778, 7.486, 9.574], [7.196, 6.668, 9.706], [0.188, 5.501, 11.992], [0.326, 8.301, 8.429], [8.03, 7.98, 11.876], [5.387, 7.601, 8.037], [7.51, 8.94, 6.97], [6.646, 10.107, 12.217], [5.588, 7.551, 12.739], [2.685, 3.723, 7.772], [7.8, 0.941, 7.561], [1.097, 2.868, 11.079], [9.202, 10.196, 5.415], [5.84, 10.404, 10.855], [0.176, 9.542, 5.746], [2.551, 6.682, 13.131], [9.549, 5.746, 5.667], [3.901, 1.954, 11.01], [10.118, 6.586, 10.992], [5.148, 8.707, 5.775], [6.307, 1.23, 8.208], [0.181, 9.492, 7.36], [1.421, 8.912, 11.265], [6.235, 5.087, 12.196], [9.401, 8.275, 9.286], [4.766, 6.577, 10.439], [7.34, 5.185, 9.068], [5.132, 10.328, 6.031], [1.061, 5.974, 13.275], [1.743, 5.409, 5.831], [5.978, 4.854, 8.273], [1.108, 4.473, 11.165], [0.517, 6.892, 7.638], [3.583, 2.024, 9.418], [5.077, 6.2, 11.988], [0.481, 6.482, 6.064], [0.49, 7.967, 5.279], [2.345, 2.781, 5.346], [3.814, 0.568, 5.486], [5.834, 8.985, 10.108], [1.464, 8.719, 9.598], [10.133, 2.412, 11.721], [2.765, 4.144, 6.201], [6.256, 7.944, 6.706], [7.449, 3.998, 10.164], [2.958, 10.289, 14.512], [8.501, 5.274, 7.943], [4.377, 0.438, 11.28], [6.557, 0.323, 5.368], [7.849, 10.387, 6.299], [6.878, 8.609, 12.856], [10.334, 9.05, 11.572], [1.267, 0.123, 5.174], [1.014, 2.422, 9.526], [5.297, 0.058, 7.657], [2.272, 2.344, 8.517], [1.971, 1.234, 7.387], [5.749, 4.013, 6.883], [7.004, 6.656, 6.088], [9.319, 7.996, 10.901], [10.076, 2.065, 22.178], [1.598, 5.624, 16.99], [3.412, 1.888, 17.374], [6.432, 5.482, 18.256], [7.594, 0.333, 19.076], [3.678, 3.814, 22.605], [2.236, 7.313, 21.083], [4.827, 5.562, 22.171], [1.363, 2.186, 18.272], [10.126, 0.952, 17.505], [8.468, 0.747, 14.835], [10.074, 5.564, 22.187], [6.076, 5.563, 20.586], [6.118, 0.312, 22.553], [8.511, 2.109, 18.276], [2.279, 3.792, 19.024], [8.926, 7.316, 22.614], [0.925, 8.848, 14.123], [8.93, 0.321, 22.613], [6.699, 1.627, 17.178], [8.927, 3.813, 22.609], [4.825, 9.06, 22.177], [1.256, 9.001, 18.495], [0.826, 9.058, 20.602], [5.146, 0.772, 15.216], [10.165, 4.573, 17.01], [9.296, 4.71, 12.356], [0.869, 3.816, 22.552], [2.268, 7.349, 19.017], [4.582, 6.528, 17.558], [7.199, 3.596, 18.929], [3.354, 9.061, 20.789], [10.322, 8.198, 17.435], [2.333, 9.086, 16.823], [3.028, 5.545, 18.357], [8.605, 2.066, 20.79], [0.87, 0.314, 22.552], [7.491, 7.315, 21.08], [7.723, 2.835, 12.417], [3.678, 7.312, 22.604], [10.077, 9.064, 22.189], [5.259, 2.189, 18.474], [8.604, 9.067, 20.802], [3.35, 5.563, 20.788], [6.883, 0.039, 15.64], [0.833, 2.064, 20.596], [4.816, 0.189, 18.546], [1.909, 0.333, 18.98], [0.824, 5.567, 20.6], [3.357, 2.062, 20.795], [6.119, 3.819, 22.552], [3.776, 0.111, 16.468], [3.679, 0.311, 22.608], [6.333, 9.349, 18.5], [0.948, 2.967, 16.412], [8.828, 3.098, 16.491], [10.127, 3.366, 18.658], [7.492, 0.316, 21.085], [5.246, 9.137, 16.662], [8.603, 5.566, 20.799], [6.118, 7.309, 22.548], [8.53, 7.287, 16.94], [7.489, 3.816, 21.08], [10.039, 1.656, 15.573], [4.825, 2.063, 22.184], [6.79, 6.293, 16.336], [6.079, 2.069, 20.601], [4.788, 4.185, 18.307], [0.868, 7.315, 22.561], [6.079, 9.059, 20.595], [2.24, 3.812, 21.079], [2.241, 0.312, 21.081], [2.312, 7.687, 11.862], [9.205, 3.205, 12.707], [5.089, 7.335, 15.674], [3.06, 7.111, 14.593], [7.722, 9.208, 16.999], [8.652, 5.598, 17.975], [9.678, 3.079, 14.082], [6.963, 8.735, 14.44], [1.639, 10.156, 13.803], [9.778, 6.284, 15.721], [7.077, 7.401, 18.865], [1.123, 7.431, 15.778]]}, "run_times": ["melt and quench of 2 cells with the learned potential PET-MAD, 64 runs (156 atoms): 1,892 to 5,159 s each on 4 vCPUs (AMD EPYC, Intel Xeon).", "r²SCAN relaxation in VASP, 128 runs (156 atoms): 728 to 9,802 s each on 16 vCPUs (AMD EPYC, Intel Xeon).", "HSE06 single point in VASP, 4 runs (156 atoms): 1,035 to 1,265 s each on 16 vCPUs (AMD EPYC, Intel Xeon)."]}